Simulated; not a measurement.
{"series": "A free film of a compound in the phase polar orthorhombic (Pca2₁) with (101) faces, 8 layers of cations thick, at -1.5% biaxial strain, with 1 × (OH⁻ added on the polarisation's positive face and H⁺ added on its negative one) in the cell", "what_changes": "the compound", "about": "These values are gathered from the members' own records, and the series may have further members that aren't given here. A pair of members is compared in the methods that have both. The methods disagree on it if two put it in opposite orders, each by more than any stated margin, and it's otherwise too close to tell if one is within that margin. Signs are counted likewise. A percentage is null where the mean size is within the margin. Agreement between methods doesn't show that they're right.", "quantities": [{"quantity": "the mean surface energy of its two faces, against free H2O at 0 K, in J/m²", "methods_and_checks": ["Single points, in VASP unless another code is named, on r²SCAN+rVV10 structures that the learned potential PET-MAD searched, at 0 K with static nuclei. One-shot HSE06 is HSE06's energy and levels on r²SCAN+rVV10's orbitals, without self-consistency. It hasn't been checked against measurements. A search with twice the effort, from another seed, found a lower form, by over 0.02 J/m², in 3 of 34 films with an ending or moved ions that keep their phase. The largest gain was 0.09 J/m², or 8% of their mean surface energy. The records give the forms so found, but a film with no such start may have missed as much."], "members": [{"member": "HfO2", "note": "The bare film that its change counts from is only metastable, 0.10 J/m² over one that has left the phase, in r²SCAN+rVV10.", "r²SCAN+rVV10": 1.5, "r²SCAN": 1.281, "PBEsol": 1.193, "LDA": 1.357, "one-shot HSE06": 1.2, "HSE06": 1.196}, {"member": "ZrO2", "note": "The bare film that its change counts from is only metastable, 0.17 J/m² over one that has left the phase, in r²SCAN+rVV10.", "r²SCAN+rVV10": 1.348, "r²SCAN": 1.149, "PBEsol": 1.093, "LDA": 1.256, "one-shot HSE06": 1.106, "HSE06": 1.104}, {"member": "Hf0.5Zr0.5O2", "note": "The bare film that its change counts from is only metastable, 0.16 J/m² over one that has left the phase, in r²SCAN+rVV10.", "r²SCAN+rVV10": 1.409, "r²SCAN": 1.201, "PBEsol": 1.134, "LDA": 1.297, "one-shot HSE06": 1.144, "HSE06": 1.14}], "agreement": {"margin": 0.02, "all methods": {"on_each_member's_sign": {"agree": 3, "disagree": 0}, "on_each_pair's_order": {"agree": 3, "disagree": 0}}, "r²SCAN against r²SCAN+rVV10": {"on_each_member's_sign": {"agree": 3, "disagree": 0}, "on_each_pair's_order": {"agree": 3, "disagree": 0}, "mean_difference": -0.209, "mean_absolute_difference_as_percent_of_the_mean_size": 14.7, "mean_absolute_difference_in_changes_between_members_as_percent_of_their_mean_size": 13.2}, "PBEsol against r²SCAN+rVV10": {"on_each_member's_sign": {"agree": 3, "disagree": 0}, "on_each_pair's_order": {"agree": 3, "disagree": 0}, "mean_difference": -0.279, "mean_absolute_difference_as_percent_of_the_mean_size": 19.7, "mean_absolute_difference_in_changes_between_members_as_percent_of_their_mean_size": 34.2}, "LDA against r²SCAN+rVV10": {"on_each_member's_sign": {"agree": 3, "disagree": 0}, "on_each_pair's_order": {"agree": 3, "disagree": 0}, "mean_difference": -0.116, "mean_absolute_difference_as_percent_of_the_mean_size": 8.2, "mean_absolute_difference_in_changes_between_members_as_percent_of_their_mean_size": 33.6}, "one-shot HSE06 against r²SCAN+rVV10": {"on_each_member's_sign": {"agree": 3, "disagree": 0}, "on_each_pair's_order": {"agree": 3, "disagree": 0}, "mean_difference": -0.269, "mean_absolute_difference_as_percent_of_the_mean_size": 19.0, "mean_absolute_difference_in_changes_between_members_as_percent_of_their_mean_size": 38.2}, "HSE06 against r²SCAN+rVV10": {"on_each_member's_sign": {"agree": 3, "disagree": 0}, "on_each_pair's_order": {"agree": 3, "disagree": 0}, "mean_difference": -0.272, "mean_absolute_difference_as_percent_of_the_mean_size": 19.2, "mean_absolute_difference_in_changes_between_members_as_percent_of_their_mean_size": 39.5}}}, {"quantity": "the film's energy over the compound's usual crystal, against free H2O at 0 K, in meV per cation", "methods_and_checks": ["Single points, in VASP unless another code is named, on r²SCAN+rVV10 structures that the learned potential PET-MAD searched, at 0 K with static nuclei. One-shot HSE06 is HSE06's energy and levels on r²SCAN+rVV10's orbitals, without self-consistency. It hasn't been checked against measurements. A search with twice the effort, from another seed, found a lower form, by over 0.02 J/m², in 3 of 34 films with an ending or moved ions that keep their phase. The largest gain was 0.09 J/m², or 8% of their mean surface energy. The records give the forms so found, but a film with no such start may have missed as much."], "members": [{"member": "HfO2", "note": "The bare film that its change counts from is only metastable, 0.10 J/m² over one that has left the phase, in r²SCAN+rVV10.", "r²SCAN+rVV10": 478.3, "r²SCAN": 440.8, "PBEsol": 408.5, "LDA": 423.3, "one-shot HSE06": 425.1, "HSE06": 424.4}, {"member": "ZrO2", "note": "The bare film that its change counts from is only metastable, 0.17 J/m² over one that has left the phase, in r²SCAN+rVV10.", "r²SCAN+rVV10": 431.8, "r²SCAN": 396.4, "PBEsol": 370.8, "LDA": 388.2, "one-shot HSE06": 388.7, "HSE06": 388.7}, {"member": "Hf0.5Zr0.5O2", "note": "The bare film that its change counts from is only metastable, 0.16 J/m² over one that has left the phase, in r²SCAN+rVV10.", "r²SCAN+rVV10": 450.5, "r²SCAN": 414.1, "PBEsol": 386.5, "LDA": 402.7, "one-shot HSE06": 403.6, "HSE06": 402.9}], "agreement": {"margin": 3.0, "all methods": {"on_each_member's_sign": {"agree": 3, "disagree": 0}, "on_each_pair's_order": {"agree": 3, "disagree": 0}}, "r²SCAN against r²SCAN+rVV10": {"on_each_member's_sign": {"agree": 3, "disagree": 0}, "on_each_pair's_order": {"agree": 3, "disagree": 0}, "mean_difference": -36.4, "mean_absolute_difference_as_percent_of_the_mean_size": 8.0, "mean_absolute_difference_in_changes_between_members_as_percent_of_their_mean_size": 4.5}, "PBEsol against r²SCAN+rVV10": {"on_each_member's_sign": {"agree": 3, "disagree": 0}, "on_each_pair's_order": {"agree": 3, "disagree": 0}, "mean_difference": -64.9, "mean_absolute_difference_as_percent_of_the_mean_size": 14.3, "mean_absolute_difference_in_changes_between_members_as_percent_of_their_mean_size": 18.9}, "LDA against r²SCAN+rVV10": {"on_each_member's_sign": {"agree": 3, "disagree": 0}, "on_each_pair's_order": {"agree": 3, "disagree": 0}, "mean_difference": -48.8, "mean_absolute_difference_as_percent_of_the_mean_size": 10.8, "mean_absolute_difference_in_changes_between_members_as_percent_of_their_mean_size": 24.5}, "one-shot HSE06 against r²SCAN+rVV10": {"on_each_member's_sign": {"agree": 3, "disagree": 0}, "on_each_pair's_order": {"agree": 3, "disagree": 0}, "mean_difference": -47.7, "mean_absolute_difference_as_percent_of_the_mean_size": 10.5, "mean_absolute_difference_in_changes_between_members_as_percent_of_their_mean_size": 21.7}, "HSE06 against r²SCAN+rVV10": {"on_each_member's_sign": {"agree": 3, "disagree": 0}, "on_each_pair's_order": {"agree": 3, "disagree": 0}, "mean_difference": -48.2, "mean_absolute_difference_as_percent_of_the_mean_size": 10.6, "mean_absolute_difference_in_changes_between_members_as_percent_of_their_mean_size": 23.2}}}, {"quantity": "the film's gap, in eV", "methods_and_checks": ["Single points, in VASP unless another code is named, on r²SCAN+rVV10 structures that the learned potential PET-MAD searched, at 0 K with static nuclei. One-shot HSE06 is HSE06's energy and levels on r²SCAN+rVV10's orbitals, without self-consistency. The crystals' ionisation energies in HSE06, one-shot or self-consistent, against 9 from photoemission on oxides and GaN: 7% off on average (our mark is 10%), and 3 are too large in size; the changes between them are 71% off (mark 50%), and 24 of 27 go the right way. This missed our marks. A search with twice the effort, from another seed, found a lower form, by over 0.02 J/m², in 3 of 34 films with an ending or moved ions that keep their phase. The largest gain was 0.09 J/m², or 8% of their mean surface energy. The records give the forms so found, but a film with no such start may have missed as much. With hydrogen on the faces, the levels depend on which of several nearly tied arrangements is lowest. In 33 of our first 94 watered films with several forms, those within 0.1 eV of each other differed by over 0.5 eV in the vacuum's step, and by up to 1.9 eV, or 30% of an ionisation energy. One-shot gaps are wider than self-consistent ones by 10% in TiO2, 32% in CeO2, and within 5% of them in our other compounds that had both."], "members": [{"member": "HfO2", "note": "The bare film that its change counts from is only metastable, 0.10 J/m² over one that has left the phase, in r²SCAN+rVV10.", "r²SCAN+rVV10": 4.41, "one-shot HSE06": 5.45, "HSE06": 5.31}, {"member": "ZrO2", "note": "The bare film that its change counts from is only metastable, 0.17 J/m² over one that has left the phase, in r²SCAN+rVV10.", "r²SCAN+rVV10": 4.0, "one-shot HSE06": 5.19, "HSE06": 5.13}, {"member": "Hf0.5Zr0.5O2", "note": "The bare film that its change counts from is only metastable, 0.16 J/m² over one that has left the phase, in r²SCAN+rVV10.", "r²SCAN+rVV10": 4.27, "one-shot HSE06": 5.48, "HSE06": 5.43}], "agreement": {"margin": 0.05, "all methods": {"on_each_member's_sign": {"agree": 3, "disagree": 0}, "on_each_pair's_order": {"agree": 2, "disagree": 1}}, "one-shot HSE06 against r²SCAN+rVV10": {"on_each_member's_sign": {"agree": 3, "disagree": 0}, "on_each_pair's_order": {"agree": 2, "disagree": 0, "too_close_to_tell": 1}, "mean_difference": 1.15, "mean_absolute_difference_as_percent_of_the_mean_size": 27.1, "mean_absolute_difference_in_changes_between_members_as_percent_of_their_mean_size": 41.5}, "HSE06 against r²SCAN+rVV10": {"on_each_member's_sign": {"agree": 3, "disagree": 0}, "on_each_pair's_order": {"agree": 2, "disagree": 1}, "mean_difference": 1.06, "mean_absolute_difference_as_percent_of_the_mean_size": 25.2, "mean_absolute_difference_in_changes_between_members_as_percent_of_their_mean_size": 63.4}}}, {"quantity": "the crystal's ionisation energy through the film's faces, as their mean, in eV", "methods_and_checks": ["Single points, in VASP unless another code is named, on r²SCAN+rVV10 structures that the learned potential PET-MAD searched, at 0 K with static nuclei. One-shot HSE06 is HSE06's energy and levels on r²SCAN+rVV10's orbitals, without self-consistency. The crystals' ionisation energies in HSE06, one-shot or self-consistent, against 9 from photoemission on oxides and GaN: 7% off on average (our mark is 10%), and 3 are too large in size; the changes between them are 71% off (mark 50%), and 24 of 27 go the right way. This missed our marks. A search with twice the effort, from another seed, found a lower form, by over 0.02 J/m², in 3 of 34 films with an ending or moved ions that keep their phase. The largest gain was 0.09 J/m², or 8% of their mean surface energy. The records give the forms so found, but a film with no such start may have missed as much. With hydrogen on the faces, the levels depend on which of several nearly tied arrangements is lowest. In 33 of our first 94 watered films with several forms, those within 0.1 eV of each other differed by over 0.5 eV in the vacuum's step, and by up to 1.9 eV, or 30% of an ionisation energy. One-shot gaps are wider than self-consistent ones by 10% in TiO2, 32% in CeO2, and within 5% of them in our other compounds that had both."], "members": [{"member": "HfO2", "note": "The bare film that its change counts from is only metastable, 0.10 J/m² over one that has left the phase, in r²SCAN+rVV10.", "r²SCAN+rVV10": 6.33, "one-shot HSE06": 7.08, "HSE06": 7.01}, {"member": "ZrO2", "note": "The bare film that its change counts from is only metastable, 0.17 J/m² over one that has left the phase, in r²SCAN+rVV10.", "r²SCAN+rVV10": 6.27, "one-shot HSE06": 7.02, "HSE06": 6.94}, {"member": "Hf0.5Zr0.5O2", "note": "The bare film that its change counts from is only metastable, 0.16 J/m² over one that has left the phase, in r²SCAN+rVV10.", "r²SCAN+rVV10": 6.28, "one-shot HSE06": 7.03, "HSE06": 6.95}], "agreement": {"margin": 0.05, "all methods": {"on_each_member's_sign": {"agree": 3, "disagree": 0}, "on_each_pair's_order": {"agree": 1, "disagree": 0, "too_close_to_tell": 2}}, "one-shot HSE06 against r²SCAN+rVV10": {"on_each_member's_sign": {"agree": 3, "disagree": 0}, "on_each_pair's_order": {"agree": 1, "disagree": 0, "too_close_to_tell": 2}, "mean_difference": 0.75, "mean_absolute_difference_as_percent_of_the_mean_size": 11.9, "mean_absolute_difference_in_changes_between_members_as_percent_of_their_mean_size": null}, "HSE06 against r²SCAN+rVV10": {"on_each_member's_sign": {"agree": 3, "disagree": 0}, "on_each_pair's_order": {"agree": 1, "disagree": 0, "too_close_to_tell": 2}, "mean_difference": 0.673, "mean_absolute_difference_as_percent_of_the_mean_size": 10.7, "mean_absolute_difference_in_changes_between_members_as_percent_of_their_mean_size": null}}}, {"quantity": "the energy of the change from the bare film, against free H2O at 0 K, in eV for each pair of charges", "methods_and_checks": ["Single points, in VASP unless another code is named, on r²SCAN+rVV10 structures that the learned potential PET-MAD searched, at 0 K with static nuclei. One-shot HSE06 is HSE06's energy and levels on r²SCAN+rVV10's orbitals, without self-consistency. It hasn't been checked against measurements. A search with twice the effort, from another seed, found a lower form, by over 0.02 J/m², in 3 of 34 films with an ending or moved ions that keep their phase. The largest gain was 0.09 J/m², or 8% of their mean surface energy. The records give the forms so found, but a film with no such start may have missed as much."], "members": [{"member": "HfO2", "note": "The bare film that its change counts from is only metastable, 0.10 J/m² over one that has left the phase, in r²SCAN+rVV10.", "r²SCAN+rVV10": -4.053, "r²SCAN": -3.781, "PBEsol": -3.61, "LDA": -4.094, "one-shot HSE06": -3.424, "HSE06": -3.406}, {"member": "ZrO2", "note": "The bare film that its change counts from is only metastable, 0.17 J/m² over one that has left the phase, in r²SCAN+rVV10.", "r²SCAN+rVV10": -3.707, "r²SCAN": -3.478, "PBEsol": -3.258, "LDA": -3.669, "one-shot HSE06": -3.183, "HSE06": -3.177}, {"member": "Hf0.5Zr0.5O2", "note": "The bare film that its change counts from is only metastable, 0.16 J/m² over one that has left the phase, in r²SCAN+rVV10.", "r²SCAN+rVV10": -3.805, "r²SCAN": -3.541, "PBEsol": -3.37, "LDA": -3.839, "one-shot HSE06": -3.203, "HSE06": -3.195}], "agreement": {"margin": 0.03, "all methods": {"on_each_member's_sign": {"agree": 3, "disagree": 0}, "on_each_pair's_order": {"agree": 2, "disagree": 0, "too_close_to_tell": 1}}, "r²SCAN against r²SCAN+rVV10": {"on_each_member's_sign": {"agree": 3, "disagree": 0}, "on_each_pair's_order": {"agree": 3, "disagree": 0}, "mean_difference": 0.255, "mean_absolute_difference_as_percent_of_the_mean_size": 6.6, "mean_absolute_difference_in_changes_between_members_as_percent_of_their_mean_size": 12.4}, "PBEsol against r²SCAN+rVV10": {"on_each_member's_sign": {"agree": 3, "disagree": 0}, "on_each_pair's_order": {"agree": 3, "disagree": 0}, "mean_difference": 0.442, "mean_absolute_difference_as_percent_of_the_mean_size": 11.5, "mean_absolute_difference_in_changes_between_members_as_percent_of_their_mean_size": 4.0}, "LDA against r²SCAN+rVV10": {"on_each_member's_sign": {"agree": 3, "disagree": 0}, "on_each_pair's_order": {"agree": 3, "disagree": 0}, "mean_difference": -0.0123, "mean_absolute_difference_as_percent_of_the_mean_size": 1.0, "mean_absolute_difference_in_changes_between_members_as_percent_of_their_mean_size": 22.8}, "one-shot HSE06 against r²SCAN+rVV10": {"on_each_member's_sign": {"agree": 3, "disagree": 0}, "on_each_pair's_order": {"agree": 2, "disagree": 0, "too_close_to_tell": 1}, "mean_difference": 0.585, "mean_absolute_difference_as_percent_of_the_mean_size": 15.2, "mean_absolute_difference_in_changes_between_members_as_percent_of_their_mean_size": 30.3}, "HSE06 against r²SCAN+rVV10": {"on_each_member's_sign": {"agree": 3, "disagree": 0}, "on_each_pair's_order": {"agree": 2, "disagree": 0, "too_close_to_tell": 1}, "mean_difference": 0.596, "mean_absolute_difference_as_percent_of_the_mean_size": 15.5, "mean_absolute_difference_in_changes_between_members_as_percent_of_their_mean_size": 33.8}}}, {"quantity": "the mean surface stress, in N/m", "methods_and_checks": ["Single points, in VASP unless another code is named, on r²SCAN+rVV10 structures that the learned potential PET-MAD searched, at 0 K with static nuclei. One-shot HSE06 is HSE06's energy and levels on r²SCAN+rVV10's orbitals, without self-consistency. It hasn't been checked against measurements. A search with twice the effort, from another seed, found a lower form, by over 0.02 J/m², in 3 of 34 films with an ending or moved ions that keep their phase. The largest gain was 0.09 J/m², or 8% of their mean surface energy. The records give the forms so found, but a film with no such start may have missed as much."], "members": [{"member": "HfO2", "note": "The bare film that its change counts from is only metastable, 0.10 J/m² over one that has left the phase, in r²SCAN+rVV10.", "r²SCAN+rVV10": 3.45}, {"member": "ZrO2", "note": "The bare film that its change counts from is only metastable, 0.17 J/m² over one that has left the phase, in r²SCAN+rVV10.", "r²SCAN+rVV10": 3.18}, {"member": "Hf0.5Zr0.5O2", "note": "The bare film that its change counts from is only metastable, 0.16 J/m² over one that has left the phase, in r²SCAN+rVV10.", "r²SCAN+rVV10": 3.44}]}, {"quantity": "the vacuum's level beside the polarisation's negative face, over that beside its positive one, in eV", "methods_and_checks": ["Single points, in VASP unless another code is named, on r²SCAN+rVV10 structures that the learned potential PET-MAD searched, at 0 K with static nuclei. One-shot HSE06 is HSE06's energy and levels on r²SCAN+rVV10's orbitals, without self-consistency. It hasn't been checked against measurements. A search with twice the effort, from another seed, found a lower form, by over 0.02 J/m², in 3 of 34 films with an ending or moved ions that keep their phase. The largest gain was 0.09 J/m², or 8% of their mean surface energy. The records give the forms so found, but a film with no such start may have missed as much. With hydrogen on the faces, the levels depend on which of several nearly tied arrangements is lowest. In 33 of our first 94 watered films with several forms, those within 0.1 eV of each other differed by over 0.5 eV in the vacuum's step, and by up to 1.9 eV, or 30% of an ionisation energy."], "members": [{"member": "HfO2", "note": "The bare film that its change counts from is only metastable, 0.10 J/m² over one that has left the phase, in r²SCAN+rVV10.", "r²SCAN+rVV10": -0.12, "r²SCAN": -0.12, "PBEsol": -0.1, "LDA": -0.06}, {"member": "ZrO2", "note": "The bare film that its change counts from is only metastable, 0.17 J/m² over one that has left the phase, in r²SCAN+rVV10.", "r²SCAN+rVV10": 0.03, "r²SCAN": 0.02, "PBEsol": 0.05, "LDA": 0.08}, {"member": "Hf0.5Zr0.5O2", "note": "The bare film that its change counts from is only metastable, 0.16 J/m² over one that has left the phase, in r²SCAN+rVV10.", "r²SCAN+rVV10": -0.03, "r²SCAN": -0.04, "PBEsol": -0.01, "LDA": 0.03}], "agreement": {"margin": 0.05, "all methods": {"on_each_member's_sign": {"agree": 1, "disagree": 0, "too_close_to_tell": 2}, "on_each_pair's_order": {"agree": 2, "disagree": 0, "too_close_to_tell": 1}}, "r²SCAN against r²SCAN+rVV10": {"on_each_member's_sign": {"agree": 1, "disagree": 0, "too_close_to_tell": 2}, "on_each_pair's_order": {"agree": 3, "disagree": 0}, "mean_difference": -0.00667, "mean_absolute_difference_as_percent_of_the_mean_size": 11.1, "mean_absolute_difference_in_changes_between_members_as_percent_of_their_mean_size": 6.7}, "PBEsol against r²SCAN+rVV10": {"on_each_member's_sign": {"agree": 1, "disagree": 0, "too_close_to_tell": 2}, "on_each_pair's_order": {"agree": 3, "disagree": 0}, "mean_difference": 0.02, "mean_absolute_difference_as_percent_of_the_mean_size": 33.3, "mean_absolute_difference_in_changes_between_members_as_percent_of_their_mean_size": 0.0}, "LDA against r²SCAN+rVV10": {"on_each_member's_sign": {"agree": 1, "disagree": 0, "too_close_to_tell": 2}, "on_each_pair's_order": {"agree": 2, "disagree": 0, "too_close_to_tell": 1}, "mean_difference": 0.0567, "mean_absolute_difference_as_percent_of_the_mean_size": 94.4, "mean_absolute_difference_in_changes_between_members_as_percent_of_their_mean_size": 6.7}}}, {"quantity": "the polar shift in the film's middle, as a percentage of the crystal's", "methods_and_checks": ["Single points, in VASP unless another code is named, on r²SCAN+rVV10 structures that the learned potential PET-MAD searched, at 0 K with static nuclei. One-shot HSE06 is HSE06's energy and levels on r²SCAN+rVV10's orbitals, without self-consistency. It hasn't been checked against measurements. A search with twice the effort, from another seed, found a lower form, by over 0.02 J/m², in 3 of 34 films with an ending or moved ions that keep their phase. The largest gain was 0.09 J/m², or 8% of their mean surface energy. The records give the forms so found, but a film with no such start may have missed as much. With hydrogen on the faces, the levels depend on which of several nearly tied arrangements is lowest. In 33 of our first 94 watered films with several forms, those within 0.1 eV of each other differed by over 0.5 eV in the vacuum's step, and by up to 1.9 eV, or 30% of an ionisation energy."], "members": [{"member": "HfO2", "note": "The bare film that its change counts from is only metastable, 0.10 J/m² over one that has left the phase, in r²SCAN+rVV10.", "r²SCAN+rVV10": 111.0}, {"member": "ZrO2", "note": "The bare film that its change counts from is only metastable, 0.17 J/m² over one that has left the phase, in r²SCAN+rVV10.", "r²SCAN+rVV10": 112.0}, {"member": "Hf0.5Zr0.5O2", "note": "The bare film that its change counts from is only metastable, 0.16 J/m² over one that has left the phase, in r²SCAN+rVV10.", "r²SCAN+rVV10": 114.0}]}]}